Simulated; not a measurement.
{"formula": "Rb2PuF7", "space_group": "C2/c", "property": "orbital make-up of the electronic states", "method": {"name": "r²SCAN+U (U = 1 eV on Pu), with Löwdin's projections of the states", "program": "dft", "known_error": "We haven't tested it with a U on an f shell, and without a U another choice of orbitals often changes a share by 10 to 60% of itself, and typically moves a centre by 0.1 eV, or by 0.3 for an early metal's d and 0.7 for a metal's p."}, "notes": ["The DFT code projects the states on free atoms' orbitals, made orthogonal by Löwdin's method, and our own script averages over energy, so counts and shares are approximate.", "A shell's centre is the mean energy of the middle 80% of its filled states, over all its element's atoms, and its marks are the means around their 10% and 90% points. Its count includes its share of the bonds, so a formally empty shell has one too.", "What a shell has below the lowest energy that is counted, as in the 2s bands of N, O and F, is left out, so its count can be short.", "Energies are from the valence-band top, and states are counted down to −12 eV, or −17 for Rb 4p. A shell may have gaps between its marks, so its centre is a mean and needn't be a level. Weight in a distant band can pull a mark far out, and the centre too.", "The U lowers the filled states of the shell that it acts on and raises the empty ones, so these figures depend on its size.", "In reality the 5f states of Pu are much changed by spin–orbit coupling and by correlation, which are left out, so their figures are only a rough guide.", "The shares of the highest filled and the lowest empty state are means over any states that are degenerate with them. Those within 0.3 eV can differ, since a flatter band nearby can outweigh that state.", "The rest of the states lies in shells that aren't named, such as most elements' outer s, or in no orbital, as between the atoms. Most metals' empty p shells aren't projected on, so their neighbours' counts and shares take in part of that weight.", "The d shell of Pu is wide enough to take in part of the neighbours' states, so its weight in the filled states can be too high.", "These states are calculated without spin–orbit coupling, which would split Rb 4p.", "The remaining notes are on the crystal's structure and ground state.", "With spin–orbit coupling a gap in r²SCAN+U is usually too narrow, so it needn't be nearer the real one than the gap without.", "r²SCAN+U can choose the wrong magnetic order, or give one to a crystal that really has none."], "caution": "The crystal's structure or ground state is in some doubt; see the notes after the results.", "values": {"filled_shells": {"Rb 4p": {"electrons_per_atom": 6.0, "centre_eV": -6.87, "lower_mark_eV": -7.0, "upper_mark_eV": -6.4}, "Pu 6d": {"electrons_per_atom": 1.2, "centre_eV": -2.96, "lower_mark_eV": -3.9, "upper_mark_eV": -1.9}, "Pu 5f": {"electrons_per_atom": 4.3, "centre_eV": -1.56, "lower_mark_eV": -2.9, "upper_mark_eV": -0.1}, "F 2p": {"electrons_per_atom": 5.5, "centre_eV": -1.64, "lower_mark_eV": -3.1, "upper_mark_eV": -0.5}}, "shares_within_0.3_eV_of_the_valence_band_top_percent": {"F 2p": 60, "Pu 5f": 37, "the rest": 3}, "shares_within_0.3_eV_of_the_conduction_band_bottom_percent": {"Pu 5f": 77, "F 2p": 19, "Pu 6d": 1, "the rest": 3}, "shares_of_the_highest_filled_state_percent": {"F 2p": 68, "Pu 5f": 29, "the rest": 3}, "shares_of_the_lowest_empty_state_percent": {"Pu 5f": 79, "F 2p": 18, "the rest": 3}, "other_spins_edge_below_the_valence_band_top_eV": 0.37, "other_spins_edge_above_the_conduction_band_bottom_eV": 0.97, "top_and_bottom_have_opposite_spins": false}, "structure": {"cell": {"a": 14.281, "b": 6.909, "c": 8.119, "beta": 125.98}, "sites": [["Rb", "8f", 0.1733, 0.0137, 0.2306], ["Pu", "4e", 0, 0.5354, 0.25], ["F", "4e", 0, 0.8478, 0.25], ["F", "8f", 0.0745, 0.3751, 0.067], ["F", "8f", 0.1092, 0.292, 0.4283], ["F", "8f", 0.1707, 0.3813, 0.8596]], "relaxed_in": "r²SCAN+U (U = 1 eV on Pu)", "starting_structure": "a calculated one from the Alexandria database"}, "ground_state": {"method": "r²SCAN+U", "program": "dft", "energy_above_hull_meV_per_atom": 5, "magnetic_order": "ferromagnetic", "kind_of_order_is_decided_in_this_method": false}, "notes_on_the_results": {"notes": ["The highest energy at which Rb 4p holds most of the states is −6.64 eV, and the next band begins 3.05 eV above that.", "The remaining notes are on the crystal's structure and ground state.", "The crystal's relaxation moved far from the starting structure.", "The ground state's moments on plutonium are the spins alone, without the orbital moments that spin–orbit coupling brings. The real moments on plutonium, and their order, may be quite different, or they may vanish.", "The magnetic order is undecided, since the lowest states are too close to rank with confidence.", "The gap depends on the order: in r²SCAN+U and on the same k-points, another state, with opposed spins and no net moment, has a gap that is 0.05 eV wider.", "The electrons with a U may settle in several states, and this is the lowest that a search found in this cell."]}, "run_times": {"this_property": ["r²SCAN+U single point with density of states (20 atoms, 5×5×5 k-mesh, 10×10×10 k-mesh for the density of states, spin-polarised): 3.0 min on 16 vCPUs (Intel Xeon)."]}}